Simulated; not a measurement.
{"formula": "In4CrBr7", "space_group": "C2/m", "property": "band gap", "method": {"name": "HSE06, without phonons or spin–orbit coupling", "program": "dft", "known_error": "In our tests HSE06 left no gap in two magnets that are measured to have one of about 1 eV or more."}, "notes": ["The calculation keeps the crystal's symmetry, so it could miss a gap that needs orbitals or charges to order, or atoms to pair.", "The remaining notes are on the crystal's structure and ground state.", "r²SCAN+U+rVV10 can choose the wrong magnetic order, or give one to a crystal that really has none."], "caution": "The crystal's structure or ground state is in some doubt; see the notes after the results.", "values": {"band_gap_eV": 0.0, "sizes_of_the_largest_moments_within_atomic_spheres_μB": {"Cr": 3.29}}, "structure": {"cell": {"a": 20.15, "b": 5.19, "c": 7.173, "beta": 106.26}, "sites": [["In", "4i", 0.3166, 0, 0.7792], ["In", "4i", 0.4253, 0, 0.3677], ["Cr", "2a", 0, 0, 0], ["Br", "2b", 0, 0.5, 0], ["Br", "4i", 0.0812, 0, 0.3419], ["Br", "4i", 0.1063, 0, 0.8722], ["Br", "4i", 0.2804, 0, 0.3246]], "relaxed_in": "r²SCAN+U+rVV10 (U = 1 eV on Cr)", "starting_structure": "a calculated one from the Alexandria database"}, "ground_state": {"method": "r²SCAN+U+rVV10", "program": "dft", "energy_above_hull_meV_per_atom": 49, "band_gap_eV": 0.0, "magnetic_order": "ferromagnetic", "kind_of_order_is_decided_in_this_method": false}, "notes_on_the_results": {"notes": ["It isn't counted as a half-metal in HSE06: the minority spin has a gap of 1.94 eV, but the Fermi level lies at or beyond its lower edge.", "The remaining notes are on the crystal's structure and ground state.", "The magnetic order is undecided, since the lowest states are too close to rank with confidence.", "The crystal comes out as a metal with its U, which suits insulators: a U favours moments, and an order of charges or orbitals that would open a gap can be missed."]}, "run_times": {"this_property": ["HSE06 single point with band energies (12 atoms, 48 k-points, bands at 9 k-points, spin-polarised): 2.1 min on 16 vCPUs (Intel Xeon).", "HSE06 single point with band energies (12 atoms, 48 k-points, bands at 9 k-points, spin-polarised): 96 s on 32 vCPUs (Intel Xeon).", "PBEsol+U single point, 2 runs (12 atoms, 9 k-points, spin-polarised): 10 to 13 s each on 4 vCPUs (Intel Xeon).", "PBEsol+U search for the lowest filling of the orbitals (12 atoms, 9 k-points, spin-polarised, light settings): 37 s on 4 vCPUs (Intel Xeon).", "Together these used 88 vCPU-minutes."]}}